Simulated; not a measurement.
{"formula": "Ti2S3", "space_group": "P2_1/m", "property": "optical response and colour of a metal", "method": {"name": "r²SCAN", "program": "dft", "known_error": "In our tests on 21 metals, its reflectance near 633 nm missed the measured one by 4 percentage points in the median, but by 19 to 28 in copper, TiN and AuAl₂, and in an earlier test by 38 in VN."}, "notes": ["The spectrum is that of independent particles, without local fields or spin–orbit coupling. The free electrons' damping isn't calculated, but taken as 0.1 eV. The transitions between bands are smeared by 0.1 eV, and their lifetimes, which would smooth peaks and dips, are left out.", "A reflectance is a flat surface's at normal incidence, and the colour is that of its mirror reflection in daylight. They and ε are means over polarisations. The film is free-standing and has that mean ε, and the sunlight is AM1.5G. The sphere is far smaller than the wavelength, and a value for a range is a mean over photon energy. The dip is the lowest clear local minimum from 390 to 750 nm, and its place is only rough.", "The remaining notes are on the crystal's structure and ground state.", "The crystal lies 23 meV per atom above another structure of this formula, one built by analogy with a form of Hf₂Se₃, in space group Cc."], "structure": {"cell": {"a": 6.134, "b": 3.445, "c": 8.722, "beta": 103.82}, "sites": [["Ti", "2e", 0.1355, 0.25, 0.1535], ["Ti", "2e", 0.2756, 0.25, 0.5016], ["S", "2e", 0.5199, 0.25, 0.3248], ["S", "2e", 0.7551, 0.25, 0.0019], ["S", "2e", 0.9683, 0.25, 0.6606]], "relaxed_in": "r²SCAN", "starting_structure": "a calculated one from the Alexandria database"}, "values": {"unscreened_plasma_energy_of_free_electrons_eV": null, "polarisation_of_plasmon_and_onset": "none, as they are those of the mean ε", "lowest_plasmon_eV": null, "interband_onset_eV": null, "reflectance_percent": {"450 nm": 29, "550 nm": 31, "633 nm": 29, "650 nm": 28}, "permittivity_at_633_nm": {"ε1": 5.8, "ε2": 6.6}, "dip_in_reflectance": {"wavelength_nm": 690, "reflectance_percent": 28}, "interband_ε2": {"0.5 eV": 55, "0.75 eV": 46, "1 eV": 26, "1.25 eV": 11, "1.5 eV": 6.6, "2 eV": 6.9, "3 eV": 6.5, "5 eV": 7.9}, "colour_CIELAB": {"L*": 62, "a*": -2, "b*": 2, "C*": 2}, "sunlight_absorbed_by_an_opaque_piece_percent": 59, "daylight_through_a_10_nm_film_percent": 49, "width_of_hyperbolic_range_eV": 0.0, "absorption_of_a_small_sphere_in_water_um2_per_um3": {"400 to 700 nm": 14, "700 to 1350 nm": 11}, "mean_interband_ε2_from_800_to_2500_nm": 27}, "ground_state": {"method": "r²SCAN", "program": "dft", "energy_above_hull_meV_per_atom": 23, "magnetic_order": "none"}, "notes_on_the_results": {"notes": ["In this method it is a semimetal, whose few free carriers depend on how the Fermi level is smeared. Their plasma energy comes out about 0.8 eV (0.9 along b, 0.7 at 26° from a and 0.7 at 12° from c), which is too rough to count as a value, and the plasmon gets none either.", "Up to 8 eV, the mean ε₂ of the transitions between bands has local peaks of 55 at 0.5 eV and 8.4 at 4.4 eV. It is already over 1 at 0.3 eV, the lowest energy that is looked at, so no onset is given.", "At 633 nm, depending on the polarisation, the reflectance runs from 26 to 31%, a contrast of 5 points.", "Between 0.5 and 5 eV, a small sphere of it in water absorbs with its most prominent peak at 1.55 eV, where its cross-section for each volume is 20 μm² per μm³ and ε is −3.9 + 6.3i for the polarisation that absorbs most. By 5 eV that cross-section has risen further, to 44. The sphere's plasmon needs ε₁ near −3.5 and a small ε₂.", "From 0.60 eV to 1.73 eV, ε₁ is negative for one polarisation and positive for another, and that is the widest of several such stretches. But to count as hyperbolic it has to be larger in size than ε₂ in both, and no such range is 0.05 eV wide. Within that stretch it comes nearest at 1.49 eV, where ε is −5.7 + 7.1i at 47° from c and 5.6 + 6.8i at 33° from a."]}, "run_times": {"this_property": ["r²SCAN single point with independent-particle optics (10 atoms, 336 k-points, 73 empty bands, k·p interpolation between the k-points): 31 min on 4 vCPUs (AMD EPYC)."]}}